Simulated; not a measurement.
{"formula": "BaCu2V2O8", "space_group": "P-1", "property": "orbital make-up of the electronic states", "method": {"name": "r²SCAN+U (U = 3 eV on Cu and 1 eV on V), with Löwdin's projections of the states", "program": "our DFT code", "known_error": "In our tests on eleven compounds of Cr to Ni, VASP's U, which acts on other orbitals than our DFT code's, gave the d states 1 to 9 points more of the valence edge, in one made the lowest empty state another band's, and moved the d states' centre up by up to 0.4 eV and the anion's p down by up to 0.6 in the five where those were compared, while another choice of orbitals often changes a share by 10 to 60% of itself."}, "notes": ["Our DFT code projects the states on free atoms' orbitals, made orthogonal by Löwdin's method, and our own script averages over energy, so counts and shares are approximate.", "A shell's centre is the mean energy of the middle 80% of its filled states, over all its element's atoms, and its marks are the means around their 10% and 90% points. Its count includes its share of the bonds, so a formally empty shell has one too.", "What a shell has below the lowest energy that is counted, as in the 2s bands of N, O and F, is left out, so its count can be short.", "Energies are from the valence-band top, and states are counted down to −12 eV, or −17 for Ba 5p. A shell may have gaps between its marks, so its centre is a mean and needn't be a level. Weight in a distant band can pull a mark far out, and the centre too.", "The U lowers the filled states of the shell that it acts on and raises the empty ones, so these figures depend on its size.", "The shares of the highest filled and the lowest empty state are means over any states that are degenerate with them. Those within 0.3 eV can differ, since a flatter band nearby can outweigh that state.", "The rest of the states lies in shells that aren't named, such as most elements' outer s, or in no orbital, as between the atoms. Most metals' empty p shells aren't projected on, so their neighbours' counts and shares take in part of that weight.", "The empty d shell of Ba is projected on for the shares, and not for the counts.", "The d shell of Ba is wide enough to take in part of the neighbours' states, so its weight in the filled states can be too high.", "These states are calculated without spin–orbit coupling, which would split Ba 5p.", "The remaining notes are on the crystal's structure and ground state.", "In our tests on ten oxides and oxychlorides of divalent Cu, the gap in r²SCAN with a U missed measured ones by 0.4 eV on average, and was from 1.0 too narrow to 0.4 too wide.", "r²SCAN+U can choose the wrong magnetic order, or give one to a crystal that really has none.", "With a U, an order of the d orbitals can distort a crystal far more than it really does."], "caution": "The crystal's structure or ground state is in some doubt; see the notes after the results.", "values": {"filled_shells": {"Ba 5p": {"electrons_per_atom": 5.9, "centre_eV": -10.7, "lower_mark_eV": -10.8, "upper_mark_eV": -10.3}, "Cu 3d": {"electrons_per_atom": 9.1, "centre_eV": -3.3, "lower_mark_eV": -5.4, "upper_mark_eV": -1.1}, "V 3d": {"electrons_per_atom": 3.0, "centre_eV": -3.33, "lower_mark_eV": -4.9, "upper_mark_eV": -1.8}, "O 2p": {"electrons_per_atom": 4.9, "centre_eV": -2.52, "lower_mark_eV": -4.8, "upper_mark_eV": -0.7}}, "shares_within_0.3_eV_of_the_valence_band_top_percent": {"O 2p": 68, "Cu 3d": 29, "V 3d": 1, "the rest": 2}, "shares_within_0.3_eV_of_the_conduction_band_bottom_percent": {"Cu 3d": 57, "O 2p": 19, "V 3d": 17, "the rest": 6}, "shares_of_the_highest_filled_state_percent": {"O 2p": 70, "Cu 3d": 27, "V 3d": 1, "the rest": 2}, "shares_of_the_lowest_empty_state_percent": {"Cu 3d": 52, "V 3d": 27, "O 2p": 16, "the rest": 5}}, "structure": {"cell": {"a": 4.956, "b": 5.012, "c": 7.909, "alpha": 88.3, "beta": 73.09, "gamma": 64.49}, "sites": [["Ba", "1a", 0, 0, 0], ["Cu", "2i", 0.3373, 0.8242, 0.4855], ["V", "2i", 0.1836, 0.4033, 0.2712], ["O", "2i", 0.1454, 0.7534, 0.3205], ["O", "2i", 0.1792, 0.5964, 0.6565], ["O", "2i", 0.3029, 0.3369, 0.0514], ["O", "2i", 0.4627, 0.1104, 0.3486]], "relaxed_in": "r²SCAN+U (U = 3 eV on Cu and 1 eV on V)", "starting_structure": "a calculated one from the Open Quantum Materials Database"}, "ground_state": {"method": "r²SCAN+U", "program": "our DFT code", "energy_above_hull_meV_per_atom": 16, "magnetic_order": "antiferromagnetic"}, "notes_on_the_results": {"notes": ["The highest energy at which Ba 5p holds most of the states is −10.50 eV, and the next band begins 4.40 eV above that.", "The remaining notes are on the crystal's structure and ground state.", "The crystal's relaxation began in space group R-3 with 13 atoms in the primitive cell, and didn't keep that symmetry.", "The crystal lies 16 meV per atom above another structure of this formula, a measured one (COD 2002467) in space group I-42d.", "The electrons with a U may settle in several states, and this is the lowest that a search found in this cell."]}, "run_times": {"this_property": ["Our DFT code, r²SCAN+U single point with density of states, 2 runs (26 atoms, 60 k-points, 616-point k-mesh for the density of states, spin-polarised): 3.8 to 4.2 min each on 16 vCPUs (Intel Xeon).", "Of these, the runs added for the analysis of the shells (methods run: r²SCAN+U) used 61 vCPU-minutes.", "Of these, the runs added for the analysis of the band edges (methods run: r²SCAN+U) used 67 vCPU-minutes.", "A calculation may also rest on runs that weren't added for it."]}}